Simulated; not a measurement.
{"formula": "Cu2PdAl", "space_group": "F-43m", "property": "Bader charges", "method": {"name": "r²SCAN, with Bader's analysis of the density", "program": "our DFT code", "known_error": "In our tests on over 100 crystals, our DFT code's and VASP's mean charges of an element differed by 0.01 e in the median, and by about 0.3 e at most, in perchlorates, where our DFT code's match a calculation with all the electrons."}, "notes": ["Sites are numbered by element in the order of the structure's list, and are given only where an element's atoms differ by 0.05 e or more.", "A Bader charge is not an oxidation state: in a salt it's usually smaller, and in an alloy it also counts how the atoms share the space.", "Our own script averages the atoms' charges, and gives any maximum of the density on a bond between two like atoms of a non-metal or metalloid to those atoms.", "Electrons between the atoms, as in an electride, count as an atom's unless the density has a maximum there."], "values": {"mean_charges_e": {"Cu": -0.19, "Pd": -1.38, "Al": 1.75}, "charges_of_unlike_sites_e": {"Cu1": -0.42, "Cu2": 0.04}, "mean_basin_volumes_Å3": {"Cu": 12.7, "Pd": 19.6, "Al": 6.8}}, "structure": {"cell": {"a": 5.916}, "sites": [["Cu", "4a", 0, 0, 0], ["Cu", "4c", 0.25, 0.25, 0.25], ["Pd", "4b", 0.5, 0.5, 0.5], ["Al", "4d", 0.75, 0.75, 0.75]], "relaxed_in": "r²SCAN", "starting_structure": "a calculated one from the Open Quantum Materials Database"}, "ground_state": {"method": "r²SCAN", "program": "our DFT code", "energy_above_hull_meV_per_atom": 74, "magnetic_order": "none"}, "run_times": {"this_property": ["Our DFT code, r²SCAN single point with Bader charges (4 atoms, 16×16×16 k-mesh): 19 s on 4 vCPUs (Intel Xeon)."]}}